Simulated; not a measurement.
{"formula": "C4H6F4Li2N2O11S4", "space_group": "P-1", "property": "band gap", "method": {"name": "HSE06, without phonons or spin–orbit coupling, but for the values that name the coupling", "program": "dft", "known_error": "In our tests on crystals other than halides to which it gave 4 to 6 eV, HSE06 missed 14 measured band gaps by 0.4 eV on average, nearly always too narrow, and 28 edges of absorption by as much, either way."}, "notes": ["Coordinates of k are in the reciprocal axes of the conventional cell."], "caution": "The crystal's structure or ground state is in some doubt; see the notes after the results.", "structure": {"cell": {"a": 7.267, "b": 9.204, "c": 12.681, "alpha": 77.43, "beta": 77.21, "gamma": 73.43}, "sites": [["Li", "2i", 0.0227, 0.5022, 0.3267], ["Li", "2i", 0.3714, 0.4198, 0.8151], ["C", "2i", 0.0577, 0.8658, 0.6526], ["C", "2i", 0.1735, 0.7224, 0.7085], ["C", "2i", 0.3379, 0.729, 0.7642], ["C", "2i", 0.4852, 0.1226, 0.1934], ["N", "2i", 0.14, 0.7555, 0.0115], ["N", "2i", 0.5022, 0.3201, 0.484], ["H", "2i", 0.0175, 0.0599, 0.2865], ["H", "2i", 0.0461, 0.1583, 0.3868], ["H", "2i", 0.154, 0.9279, 0.5934], ["H", "2i", 0.3463, 0.1868, 0.2328], ["H", "2i", 0.488, 0.8284, 0.893], ["H", "2i", 0.4917, 0.0012, 0.2049], ["S", "2i", 0.0739, 0.2484, 0.9906], ["S", "2i", 0.2254, 0.7234, 0.1192], ["S", "2i", 0.291, 0.2979, 0.5021], ["S", "2i", 0.3822, 0.7103, 0.4184], ["O", "2i", 0.0964, 0.2311, 0.1016], ["O", "2i", 0.1641, 0.6092, 0.2051], ["O", "2i", 0.1505, 0.5943, 0.7162], ["O", "2i", 0.1637, 0.3404, 0.5997], ["O", "2i", 0.1457, 0.365, 0.911], ["O", "2i", 0.2076, 0.6607, 0.4588], ["O", "2i", 0.2213, 0.3484, 0.3999], ["O", "2i", 0.3608, 0.8679, 0.754], ["O", "2i", 0.4292, 0.7163, 0.0908], ["O", "2i", 0.4332, 0.6126, 0.8117], ["O", "2i", 0.5031, 0.3257, 0.6841], ["F", "2i", 0.1328, 0.8783, 0.1678], ["F", "2i", 0.201, 0.0932, 0.9505], ["F", "2i", 0.3251, 0.1175, 0.5207], ["F", "2i", 0.3135, 0.8926, 0.3957]], "relaxed_in": "r²SCAN+rVV10", "starting_structure": "a measured one from the Crystallography Open Database"}, "values": {"band_gap_eV": 5.3, "gap_type": "direct", "valence_top_at": "zone-boundary point k = (0, 0, 0.5)", "conduction_bottom_at": "zone-boundary point k = (0, 0, 0.5)", "least_direct_gap_eV": 5.3, "band_gap_with_spin_orbit_eV": 5.3}, "ground_state": {"method": "r²SCAN+rVV10", "program": "dft", "energy_above_hull_meV_per_atom": 274, "band_gap_eV": 3.91, "magnetic_order": "none"}, "notes_on_the_results": {"notes": ["Spin–orbit coupling doesn't change the gap in r²SCAN on this structure, and so is taken not to change HSE06's.", "The remaining notes are on the crystal's structure and ground state.", "The crystal's relaxation moved far from the starting structure.", "Its volume ends 7% smaller than in the measured structure from which it began. The calculation leaves out thermal and zero-point expansion."]}, "run_times": {"this_property": ["HSE06 single point with band energies (66 atoms, 8 k-points, bands at 5 k-points): 45 s on 32 vCPUs (AMD EPYC).", "r²SCAN single point, 2 runs (66 atoms): 13 s (18 k-points) and 26 s (60 k-points) on 16 vCPUs (AMD EPYC).", "r²SCAN single point with band energies, 2 runs (66 atoms, 18 k-points): 22 s (bands at 22 k-points) and 39 s (bands at 66 k-points) on 16 vCPUs (AMD EPYC).", "r²SCAN+SOC single point with band energies (66 atoms, 18 k-points, with a search for the band edges over many further k-points): 65 s on 16 vCPUs (AMD EPYC).", "Together these used 68 vCPU-minutes.", "Of these, the runs added for a study of the band edges with spin–orbit coupling (methods run: r²SCAN, r²SCAN+SOC) used 44 vCPU-minutes.", "A calculation may also rest on runs that weren't added for it."]}}